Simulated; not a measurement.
{"material": "Pb(111) on N-ended TaN(0001) (tungsten carbide structure)", "family": "metal films on conducting carbides and nitrides", "design": {"metal": "Pb(111)", "substrate": "theta-TaN(0001):N"}, "interface": "Pb(111) on N-ended TaN(0001) (tungsten carbide structure)", "metal_structure": "fcc", "model": "A clean film on a clean face, at 0 K. It is strained to a common cell with at least six of its atoms to a layer, and never to a smaller one or a multiple of that, even where the two lattices match, so it usually meets the face at many different sites. The work of adhesion is the work to part them, or twice the metal's surface energy if that is less. The contact angle follows from it by the Young–Dupré equation.", "method": "r²SCAN+rVV10 with PAW at 450 eV, in the DFT code. The learned potential PET-MAD searched for the face's reconstruction and the film's placing, and DFT relaxed the lowest that it found, with the ceramic's lower half held and the film's outer layers rigid. There is no dipole correction. Each material's crystal and surface energy, and an insulator's band edges, were calculated once beforehand, and aren't among this design's timed runs.", "check_against_measurements": {"summary": "The work of adhesion was compared with published wetting, mostly read at second hand (Samsonov 1980, Xiao 1996, Nicholas 1998, Frage 2002, and others). Nearly all is of liquid drops, whose works were divided by 0.78, the median ratio of the liquids' measured tensions to the calculated surface energies. Only six pairs on these crystals were scored, too few for a verdict. Changes between Ag, Cu, Co and Ni on TiN were 0.89 J/m² off, against 1.68 for predicting none. The one change of substrate was 2.7 J/m² off, against a single doubtful angle for Co on ZrN, so the least change is supported only for a change of metal. On TiN and TiC, Ag, Cu, Co and Sn came out 0.5 to 1.2 J/m² too high. Pairs that reacted in the laboratory or were disputed were left out, though some are allowed here, such as Co on TiC. The angle was not scored, and the height is unchecked. Those six are all on the rock salt structure. Two that were found later, Cu on Mo₂C and Ag on Ti₂SnC, were missed by 0.1 and 0.2 J/m². The second was calculated to wet fully, so its value is just twice silver's surface energy. The other structures are unchecked, as are films of Sb, Bi and compounds.", "properties": {"work of adhesion": {"bar": "missed, with an error in a change of 1.30 J/m² where at most 0.45 was allowed, on 4 independent changes where 8 were needed", "least_change_taken_as_resolved": "1.5 J/m²"}}}, "warnings": ["This face's ending names its highest atoms, or an ionic crystal's highest cation, which needn't make up its whole outer plane."], "work_of_adhesion_J_per_m2": 0.93, "work_to_part_J_per_m2": 1.61, "work_to_part_before_sides_relax_J_per_m2": 2.47, "work_to_part_by_PET_MAD_J_per_m2": 1.12, "given_back_as_sides_relax_J_per_m2": {"film": 0.29, "ceramic": 0.57}, "contact_angle_degrees": 0, "metal_surface_energy_J_per_m2": 0.47, "ceramic_surface_energy_mean_of_both_faces_J_per_m2": 4.51, "first_layer_above_highest_ceramic_atom_angstrom": 2.02, "first_layer_to_nearest_ceramic_atom": {"Pb–Ta": {"least_angstrom": 3.06, "mean_angstrom": 3.41, "film_atoms": 9, "film_atoms_near_the_least": 6, "near_means_within_angstrom": 0.35}, "Pb–N": {"least_angstrom": 2.3, "mean_angstrom": 2.32, "film_atoms": 9, "film_atoms_near_the_least": 9, "near_means_within_angstrom": 0.35}}, "in_the_top_angstrom_of_a_cell_of_the_bare_face": "1 N", "area_angstrom2": 96.6, "film_principal_strains": [0.0052, 0.0052], "angle_as_laid_between_film_shortest_in_plane_bond_and_face_shortest_repeat_degrees": 13.9, "k_mesh": [3, 3, 1], "crystals": ["TaN is indexed in P-6m2, with a = 2.930 Å, c = 2.880 Å, as DFT relaxed it. It started from the Crystallography Open Database's entry 1538016, which PET-MAD relaxed first."], "structure_relaxed_by_PET_MAD": {"cell_angstrom": [[2.93, -10.149, 0.0], [10.254, -2.537, 0.0], [0.0, 0.0, 29.012]], "elements": ["Ta", "Ta", "Ta", "Ta", "Ta", "Ta", "Ta", "Ta", "Ta", "Ta", "Ta", "Ta", "Ta", "N", "N", "N", "N", "N", "N", "N", "N", "N", "N", "N", "N", "N", "Ta", "Ta", "Ta", "Ta", "Ta", "Ta", "Ta", "Ta", "Ta", "Ta", "Ta", "Ta", "Ta", "N", "N", "N", "N", "N", "N", "N", "N", "N", "N", "N", "N", "N", "Ta", "Ta", "Ta", "Ta", "Ta", "Ta", "Ta", "Ta", "Ta", "Ta", "Ta", "Ta", "Ta", "N", "N", "N", "N", "N", "N", "N", "N", "N", "N", "N", "N", "N", "Pb", "Pb", "Pb", "Pb", "Pb", "Pb", "Pb", "Pb", "Pb", "Pb", "Pb", "Pb", "Pb", "Pb", "Pb", "Pb", "Pb", "Pb", "Pb", "Pb", "Pb", "Pb", "Pb", "Pb", "Pb", "Pb", "Pb", "Pb", "Pb", "Pb", "Pb", "Pb", "Pb", "Pb", "Pb", "Pb"], "positions_angstrom": [[11.724, -10.152, 5.5], [8.794, -10.152, 5.5], [5.864, -10.152, 5.5], [10.259, -7.615, 5.5], [7.329, -7.615, 5.5], [4.399, -7.615, 5.5], [8.794, -5.078, 5.5], [5.864, -5.078, 5.5], [2.934, -5.078, 5.5], [7.329, -2.54, 5.5], [4.399, -2.54, 5.5], [1.469, -2.54, 5.5], [0.004, -0.003, 5.5], [8.789, -8.457, 6.962], [5.859, -8.457, 6.962], [2.929, -8.457, 6.962], [7.324, -5.92, 6.962], [4.394, -5.92, 6.962], [11.719, -8.457, 6.962], [5.859, -3.382, 6.962], [2.929, -3.382, 6.962], [10.254, -5.92, 6.962], [7.324, -10.994, 6.962], [1.464, -0.845, 6.962], [8.789, -3.382, 6.962], [10.254, -10.994, 6.962], [11.719, -10.149, 8.377], [8.79, -10.149, 8.377], [5.86, -10.149, 8.377], [10.254, -7.612, 8.377], [7.325, -7.612, 8.377], [4.395, -7.612, 8.377], [8.79, -5.075, 8.377], [5.86, -5.075, 8.377], [2.93, -5.075, 8.377], [7.325, -2.537, 8.377], [4.395, -2.537, 8.377], [1.465, -2.537, 8.377], [0.0, 0.0, 8.377], [8.791, -8.453, 9.775], [5.861, -8.455, 9.775], [2.933, -8.458, 9.771], [7.324, -5.914, 9.77], [4.393, -5.919, 9.772], [11.721, -8.456, 9.778], [5.858, -3.379, 9.775], [2.927, -3.386, 9.774], [10.253, -5.919, 9.776], [7.322, -10.994, 9.773], [1.465, -0.844, 9.778], [8.788, -3.38, 9.778], [10.255, -10.995, 9.774], [11.73, -10.145, 11.28], [8.787, -10.144, 11.288], [5.872, -10.146, 11.306], [10.245, -7.612, 11.308], [7.323, -7.592, 11.282], [4.416, -7.596, 11.296], [8.772, -5.063, 11.303], [5.843, -5.061, 11.275], [2.935, -5.09, 11.308], [7.314, -2.522, 11.314], [4.389, -2.547, 11.281], [1.466, -2.544, 11.304], [2.936, -10.135, 11.304], [8.779, -8.469, 12.489], [5.878, -8.463, 12.48], [2.937, -8.452, 12.456], [7.325, -5.906, 12.465], [4.408, -5.92, 12.498], [11.702, -8.46, 12.487], [5.862, -3.361, 12.5], [2.921, -3.378, 12.463], [10.246, -5.914, 12.455], [7.339, -10.994, 12.473], [1.472, -0.845, 12.452], [8.796, -3.364, 12.459], [10.256, -10.967, 12.48], [11.647, -13.016, 14.724], [8.164, -12.063, 14.404], [14.948, -13.638, 14.747], [10.657, -9.518, 14.351], [7.238, -8.59, 14.404], [13.976, -10.361, 14.542], [12.706, -16.18, 14.725], [9.122, -15.435, 14.409], [15.97, -16.975, 14.591], [13.076, -14.272, 17.827], [9.673, -13.441, 17.786], [16.516, -15.112, 17.766], [12.083, -10.865, 17.755], [8.676, -10.055, 17.763], [15.505, -11.727, 17.787], [14.03, -17.643, 17.794], [10.605, -16.829, 17.755], [17.453, -18.488, 17.82], [14.524, -15.671, 20.652], [11.106, -14.825, 20.652], [7.688, -13.979, 20.652], [13.548, -12.288, 20.652], [10.13, -11.442, 20.652], [6.712, -10.596, 20.652], [12.571, -8.905, 20.652], [9.153, -8.059, 20.652], [5.735, -7.213, 20.652], [11.595, -12.852, 23.512], [8.176, -12.006, 23.512], [15.013, -13.698, 23.512], [10.618, -9.469, 23.512], [7.2, -8.623, 23.512], [14.036, -10.314, 23.512], [12.571, -16.235, 23.512], [9.153, -15.389, 23.512], [15.989, -17.081, 23.512]]}, "structure_relaxed_by_DFT": {"cell_angstrom": [[2.93, -10.149, 0.0], [10.254, -2.537, 0.0], [0.0, 0.0, 29.012]], "elements": ["Ta", "Ta", "Ta", "Ta", "Ta", "Ta", "Ta", "Ta", "Ta", "Ta", "Ta", "Ta", "Ta", "N", "N", "N", "N", "N", "N", "N", "N", "N", "N", "N", "N", "N", "Ta", "Ta", "Ta", "Ta", "Ta", "Ta", "Ta", "Ta", "Ta", "Ta", "Ta", "Ta", "Ta", "N", "N", "N", "N", "N", "N", "N", "N", "N", "N", "N", "N", "N", "Ta", "Ta", "Ta", "Ta", "Ta", "Ta", "Ta", "Ta", "Ta", "Ta", "Ta", "Ta", "Ta", "N", "N", "N", "N", "N", "N", "N", "N", "N", "N", "N", "N", "N", "Pb", "Pb", "Pb", "Pb", "Pb", "Pb", "Pb", "Pb", "Pb", "Pb", "Pb", "Pb", "Pb", "Pb", "Pb", "Pb", "Pb", "Pb", "Pb", "Pb", "Pb", "Pb", "Pb", "Pb", "Pb", "Pb", "Pb", "Pb", "Pb", "Pb", "Pb", "Pb", "Pb", "Pb", "Pb", "Pb"], "positions_angstrom": [[11.724, -10.152, 5.5], [8.794, -10.152, 5.5], [5.864, -10.152, 5.5], [10.259, -7.615, 5.5], [7.329, -7.615, 5.5], [4.399, -7.615, 5.5], [8.794, -5.078, 5.5], [5.864, -5.078, 5.5], [2.934, -5.078, 5.5], [7.329, -2.54, 5.5], [4.399, -2.54, 5.5], [1.469, -2.54, 5.5], [0.004, -0.003, 5.5], [8.789, -8.457, 6.962], [5.859, -8.457, 6.962], [2.929, -8.457, 6.962], [7.324, -5.92, 6.962], [4.394, -5.92, 6.962], [11.719, -8.457, 6.962], [5.859, -3.382, 6.962], [2.929, -3.382, 6.962], [10.254, -5.92, 6.962], [7.324, -10.994, 6.962], [1.464, -0.845, 6.962], [8.789, -3.382, 6.962], [10.254, -10.994, 6.962], [11.719, -10.149, 8.377], [8.79, -10.149, 8.377], [5.86, -10.149, 8.377], [10.254, -7.612, 8.377], [7.325, -7.612, 8.377], [4.395, -7.612, 8.377], [8.79, -5.075, 8.377], [5.86, -5.075, 8.377], [2.93, -5.075, 8.377], [7.325, -2.537, 8.377], [4.395, -2.537, 8.377], [1.465, -2.537, 8.377], [0.0, 0.0, 8.377], [8.788, -8.454, 9.779], [5.862, -8.455, 9.779], [2.936, -8.46, 9.776], [7.324, -5.914, 9.774], [4.395, -5.922, 9.783], [11.723, -8.46, 9.783], [5.855, -3.382, 9.781], [2.927, -3.39, 9.78], [10.253, -5.921, 9.78], [7.322, -10.999, 9.78], [1.466, -0.845, 9.778], [8.787, -3.382, 9.781], [10.257, -10.996, 9.779], [11.738, -10.172, 11.274], [8.785, -10.155, 11.285], [5.851, -10.144, 11.301], [10.256, -7.608, 11.301], [7.338, -7.581, 11.269], [4.423, -7.61, 11.291], [8.786, -5.062, 11.302], [5.845, -5.06, 11.263], [2.932, -5.103, 11.307], [7.314, -2.54, 11.306], [4.371, -2.545, 11.278], [1.46, -2.54, 11.297], [2.934, -10.155, 11.298], [8.768, -8.489, 12.48], [5.902, -8.479, 12.483], [2.941, -8.455, 12.458], [7.319, -5.911, 12.469], [4.408, -5.922, 12.506], [11.672, -8.478, 12.483], [5.862, -3.348, 12.508], [2.911, -3.396, 12.464], [10.23, -5.934, 12.458], [7.346, -10.995, 12.471], [1.48, -0.86, 12.458], [8.785, -3.352, 12.465], [10.245, -10.956, 12.476], [11.679, -13.094, 14.729], [8.015, -12.012, 14.419], [14.91, -13.645, 14.74], [10.818, -9.674, 14.37], [7.371, -8.411, 14.358], [14.061, -10.439, 14.519], [12.754, -16.147, 14.721], [9.006, -15.33, 14.316], [15.913, -16.962, 14.588], [13.078, -14.276, 17.832], [9.69, -13.389, 17.694], [16.559, -15.13, 17.744], [12.09, -10.862, 17.704], [8.69, -10.064, 17.559], [15.562, -11.747, 17.742], [13.998, -17.678, 17.727], [10.608, -16.841, 17.722], [17.454, -18.495, 17.764], [14.529, -15.678, 20.511], [11.111, -14.832, 20.511], [7.693, -13.986, 20.511], [13.552, -12.295, 20.511], [10.134, -11.449, 20.511], [6.716, -10.603, 20.511], [12.576, -8.912, 20.511], [9.158, -8.066, 20.511], [5.74, -7.22, 20.511], [11.599, -12.859, 23.371], [8.181, -12.013, 23.371], [15.017, -13.704, 23.371], [10.623, -9.476, 23.371], [7.204, -8.63, 23.371], [14.041, -10.321, 23.371], [12.576, -16.242, 23.371], [9.158, -15.396, 23.371], [15.994, -17.088, 23.371]]}, "work_of_adhesion_is_capped": "The calculated work to part is larger than the metal's own work of cohesion, so the work of adhesion is the latter. The work to part is the interface's, and a margin of under about 0.1 J/m² doesn't settle which would break first.", "run_times": ["search of a film's placings with PET-MAD (114 atoms): 58 s on 16 vCPUs (AMD EPYC).", "r²SCAN+rVV10 relaxation of a slab, 5 runs (36 to 114 atoms): 49 to 498 s each on 16 vCPUs (AMD EPYC, Intel Xeon)."]}